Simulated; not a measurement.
{"formula": "Fe2RuBr8", "space_group": "C2/m", "property": "orbital make-up of the electronic states", "method": {"name": "r²SCAN+U+rVV10 (U = 2.5 eV on Fe), with Löwdin's projections of the states", "program": "our DFT code", "known_error": "In our tests on eleven compounds of Cr to Ni, VASP's U, which acts on other orbitals than our DFT code's, gave the d states 1 to 9 points more of the valence edge, in one made the lowest empty state another band's, and moved the d states' centre up by up to 0.4 eV and the anion's p down by up to 0.6 in the five where those were compared, while another choice of orbitals often changes a share by 10 to 60% of itself."}, "notes": ["Our DFT code projects the states on free atoms' orbitals, made orthogonal by Löwdin's method, and our own script averages over energy, so counts and shares are approximate.", "A shell's centre is the mean energy of the middle 80% of its filled states, over all its element's atoms, and its marks are the means around their 10% and 90% points. Its count includes its share of the bonds, so a formally empty shell has one too.", "Energies are from the valence-band top, and states are counted down to −12 eV, or −17 for Br 4p. A shell may have gaps between its marks, so its centre is a mean and needn't be a level. Weight in a distant band can pull a mark far out, and the centre too.", "The U lowers the filled states of the shell that it acts on and raises the empty ones, so these figures depend on its size.", "The shares of the highest filled and the lowest empty state are means over any states that are degenerate with them. Those within 0.3 eV can differ, since a flatter band nearby can outweigh that state.", "The rest of the states lies in shells that aren't named, such as most elements' outer s, or in no orbital, as between the atoms. Most metals' empty p shells aren't projected on, so their neighbours' counts and shares take in part of that weight.", "These states are calculated without spin–orbit coupling, which would split Br 4p.", "The remaining notes are on the crystal's structure and ground state.", "r²SCAN+U+rVV10 can choose the wrong magnetic order, or give one to a crystal that really has none."], "caution": "The crystal's structure or ground state is in some doubt; see the notes after the results.", "structure": {"cell": {"a": 13.156, "b": 7.785, "c": 6.119, "beta": 90.88}, "sites": [["Fe", "4i", 0.162, 0, 0.6175], ["Ru", "2a", 0, 0, 0], ["Br", "4i", 0.1629, 0, 0.2237], ["Br", "4i", 0.333, 0, 0.706], ["Br", "8j", 0.0734, 0.2387, 0.7682]], "relaxed_in": "r²SCAN+U+rVV10 (U = 2.5 eV on Fe)", "starting_structure": "a calculated one from the Alexandria database"}, "values": {"filled_shells": {"Fe 3d": {"electrons_per_atom": 6.0, "centre_eV": -6.29, "lower_mark_eV": -7.2, "upper_mark_eV": -2.2}, "Ru 4d": {"electrons_per_atom": 7.0, "centre_eV": -1.9, "lower_mark_eV": -4.7, "upper_mark_eV": -0.3}, "Br 4p": {"electrons_per_atom": 5.4, "centre_eV": -3.13, "lower_mark_eV": -5.1, "upper_mark_eV": -1.6}}, "shares_within_0.3_eV_of_the_valence_band_top_percent": {"Ru 4d": 67, "Br 4p": 28, "Fe 3d": 4, "the rest": 1}, "shares_within_0.3_eV_of_the_conduction_band_bottom_percent": {"Fe 3d": 69, "Br 4p": 25, "Ru 4d": 4, "the rest": 2}, "shares_of_the_highest_filled_state_percent": {"Ru 4d": 66, "Br 4p": 32, "Fe 3d": 1, "the rest": 1}, "shares_of_the_lowest_empty_state_percent": {"Fe 3d": 68, "Br 4p": 29, "the rest": 2}}, "ground_state": {"method": "r²SCAN+U+rVV10", "program": "our DFT code", "energy_above_hull_meV_per_atom": 90, "magnetic_order": "antiferromagnetic"}, "notes_on_the_results": {"notes": ["The remaining notes are on the crystal's structure and ground state.", "The crystal's relaxation moved far from the starting structure.", "The electrons with a U may settle in several states, and this is the lowest that a search found in this cell.", "The crystal has moments on Ru, which has no U, and in our tests on such compounds the gap in r²SCAN+U+rVV10 was typically a third of HSE06's.", "The ground state leaves out spin–orbit coupling, which is strong on Ru, and can change or remove the moments, and with them the order and any gap."]}, "run_times": {"this_property": ["Our DFT code, r²SCAN+U+rVV10 single point with density of states (22 atoms, 60 k-points, 315-point k-mesh for the density of states, spin-polarised): 3.8 min on 16 vCPUs (Intel Xeon)."]}}